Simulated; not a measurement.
{"material": "rutile TiO₂ with 2 Ga for Ti and 1 Mo for Ti in 8 formula units, in the lowest arrangement found, stress-free", "wanted": "its permittivity, soft modes and gap, as a capacitor's dielectric", "series": ["rutile TiO₂ with 2 Ga for Ti in 8 formula units, made neutral, in the lowest arrangement found, stress-free: what makes it neutral changes", "rutile TiO₂ with 2 M for Ti and 1 Mo for Ti in 8 formula units, in the lowest arrangement found, stress-free: M changes", "rutile TiO₂ with n times 2 Ga for Ti and 1 Mo for Ti, in the lowest arrangement found, stress-free: the share changes", "rutile TiO₂ with 2 Ga for Ti and 1 M for Ti in 8 formula units, in the lowest arrangement found, stress-free: M changes"], "method": "Plane-wave PAW DFT in VASP 6.6.1 (a patched build, r10), at 0 K and without spin, in a neutral periodic cell, Ti₅Ga₂MoO₁₆. It has a cutoff of 600 eV, mostly the GW potentials, a correction for Pulay stress, and 16 k-points, moved a quarter of a step off Γ. The learned potential PET-MAD relaxed all 12 distinct arrangements of the added and missing atoms. It then searched for distortions from 202 shaken starts, and PBEsol relaxed its lowest 6 minima and went on from the lowest. The arrangements had two searches, of which the second and longer favoured symmetric ones, and replaced the first only if PBEsol put it 3 meV per formula unit lower. As the cell repeats, its added Mo and Ga atoms form endless rows of sites under 4.7 Å apart. Each functional relaxed the atoms and the lattice itself, and went on downhill wherever a vibration at Γ was unstable, alone or with a strain, whose stiffness was taken from the learned potential. So only distortions with this cell's period were tried. Force constants are by central differences: along all 69 directions in PBEsol, and along the soft and polar ones (10 in r²SCAN+rVV10 and 12 in the LDA) in the others, with PBEsol's between the rest. Optical permittivities and Born charges are by perturbation theory, which VASP doesn't have for meta-GGAs. So each permittivity that is labelled r²SCAN+rVV10 has that functional's structure and forces, but PBEsol's optical part and Born charges on that structure. For fields of 1 MV/cm, the atoms are relaxed at fixed strain under the field's forces on their zero-field Born charges, with the symmetry that the field leaves. Gaps are on a finer mesh through Γ. A hybrid's is for the r²SCAN+rVV10 structure, as PBEsol's gap there plus the hybrid's change from it on a coarse mesh. The dielectric-dependent hybrid is PBE0 with its share of exact exchange set to 1 over PBEsol's mean optical permittivity there. In r²SCAN+rVV10 the force on an atom of Ga has a numerical ripple as it crosses the real-space grid. That was measured by sliding the whole crystal rigidly, at one k-point, and taken off the force constants, though some of it remains in the structure and in the values in a field. ", "definitions": "Permittivities are relative and at fixed strain, for one domain with classical ions at 0 K, and have no part from moving walls, hopping defects or carriers. a, b and c are the conventional axes of the ideal rutile structure, as this cell deforms them. Where it shears them, values along a, b and c are along the three perpendicular directions that lie nearest to them. A mean is a third of the trace. A numerical range is for every force constant being 0.1 eV/Å² stiffer or softer, and a permittivity is given as over a value where a direction that carries a dipole is too flat to resolve. The permittivity between two fields is the change in electric displacement over the change in field, each applied to the relaxed cell. An axis's soft mode is the lowest transverse vibration that gives at least a tenth of the ions' permittivity along it, or else the one that gives most. Where several give about a tenth, a slight change in the forces can change which that is. A negative frequency is an imaginary one. A polar distortion is one that allows a polarisation which the ions on their ideal sites wouldn't, and may be only a dopant's off-centring. Shifts are from the nearest ideal sites, less the anions' mean shift. Their polarisation has no part from the electrons, and includes that of the atoms that move around a dopant or vacancy, which isn't ferroelectricity. Space groups hold within 0.012 Å, and coordinations are Hoppe's effective ones. A cell's framework is the bonds of the cations on Ti's sites, up to 1.3 times each one's mean length. The cell counts as its phase while it keeps most of the ideal framework's bonds, gains few others, and keeps roughly its shape, so it may be tilted, distorted, or rebuilt around a dopant.", "known_errors": ["Against measurements, where the first method is judged by marks that were set beforehand. In these checks alone, a cell with any polar distortion counts as having a 1/ε of 0, since none of the measured crystals is ferroelectric.", "1/ε of rutile, anatase, SnO₂ and GeO₂ at room temperature, in r²SCAN+rVV10, PBEsol and the LDA: 7 values are off by a mean 27%, 31% and 21%, or with signs −23%, −31% and −19% (mark 20%). That misses.", "1/ε of rutile, titanates and BaZrO₃ under 50 K, in r²SCAN+rVV10, PBEsol and the LDA: 6 values are off by a mean 32%, 49% and 31%, or with signs −27%, −49% and −2.7% (mark 20%). That misses.", "1/ε between undoped oxides or their axes, in r²SCAN+rVV10, PBEsol and the LDA: 20 changes are off by 23%, 24% and 26% of their mean size (mark 50%); the sign is right in 20, 20 and 20 of 20 (mark 80%). That passes. Scored again afterwards, with each polar cell's own permittivity: 20 changes are off by 24%, 26% and 26% of their mean size; the sign is right in 20, 19 and 20 of 20.", "1/ε with doping or alloying, in rutile, perovskites and MgO, where Al in rutile has only a sign, in r²SCAN+rVV10, PBEsol and the LDA: 7 changes are off by 132%, 122% and 136% of their mean size (mark 50%); the sign is right in 8, 5 and 7 of 10 (mark 80%). That misses. Scored again afterwards, with each polar cell's own permittivity: 7 changes are off by 62%, 72% and 63% of their mean size; the sign is right in 8, 6 and 7 of 10.", "SrTiO₃'s permittivity between ±1 MV/cm at room temperature, from a fit that is probably extrapolated, and which of two directions in rutile a field lowers more, in r²SCAN+rVV10, PBEsol and the LDA: 1 value is off by 39%, 54% and 17%, or with signs 39%, 54% and 17% (mark 30%); the sign is right in 1, 1 and 1 of 1 (mark 100%). That misses.", "Undoped oxides' soft modes at room temperature, in r²SCAN+rVV10, PBEsol and the LDA: 11 values are off by a mean 17%, 27% and 15%, or with signs −14%, −27% and −9% (mark 15%). That misses.", "Undoped oxides' lattice constants at room temperature, in r²SCAN+rVV10, PBEsol and the LDA: 12 values are off by a mean 0.2%, 0.3% and 1.2%, or with signs −0.2%, −0.3% and −1.2% (mark 0.5%). That passes.", "Undoped oxides' optical permittivity, which for the first method is PBEsol's on its structure, in r²SCAN+rVV10, PBEsol and the LDA: 7 values are off by a mean 15%, 16% and 15%, or with signs 15%, 16% and 15% (mark 10%). That misses.", "Undoped oxides' gaps, mostly optical ones, in HSE06, the dielectric-dependent hybrid, r²SCAN+rVV10, PBEsol and the LDA: 18 values are off by a mean 8%, 6%, 29%, 42% and 40%, or with signs −2.6%, 3.0%, −29%, −42% and −40% (mark 10%); 11 changes are off by 38%, 20%, 38%, 48% and 43% of their mean size (mark 50%); the sign is right in 10, 11, 10, 9 and 10 of 11 (mark 80%). That passes.", "Undoped rutile TiO₂ is much too soft here. Its permittivity in r²SCAN+rVV10 is about 270 along a and 440 along c, against a measured 90 and 167 at room temperature, and 115 and 251 at 4 K (Samara and Peercy). So it probably turns polar too readily with strain or dopants. In PBEsol even the stress-free crystal distorts, by its vibration at (½, ½, ¼), which the real one doesn't.", "A ferroelectric cell's permittivity is that of one frozen domain. So a dopant or strain that makes it more polar can lower it here, and yet raise it at room temperature, by bringing the Curie point nearer. No such permittivity has a check against measurements.", "A finer k-mesh moved a soft mode's force constant by up to 0.1 eV/Å² in rutile, anatase and SrTiO₃, which is about 3% of a permittivity of 100, and 30% of one of 1,000. Equivalent axes can differ by as much. Four cases were repeated whole on finer meshes, which moved their gaps by under 1%.", "In the first 63 repeats in Quantum ESPRESSO, with other potentials, PBEsol's 1/ε differed by a median 3%. Soft crystals differed more: KTaO₃'s permittivity was about 330 here and 2,500 there, and BaO's 109 and 75.", "A doped cell is one arrangement, and not an average over them. So the arrangement, and the cell's shape, can decide the sign of a change, and of a trend with the share.", "The learned potential slightly favours polar forms. Of the first 135 cells that were searched again from another seed, two ended lower, by 1 and 4 meV per formula unit. "], "doubts": ["Some of these results are doubtful; see the notes after them."], "static_permittivity_along_a_b_c": {"r²SCAN+rVV10": [81.5, 81.5, 57.8], "PBEsol": [112, 112, 66.0], "LDA": [87.0, 87.0, 65.3]}, "mean_static_permittivity": {"r²SCAN+rVV10": 73.6, "PBEsol": 96.8, "LDA": 79.8}, "principal_static_permittivities": {"r²SCAN+rVV10": [25.3, 57.8, 138], "PBEsol": [27.8, 66.0, 197], "LDA": [30.4, 65.3, 144]}, "optical_permittivity_along_a_b_c": {"PBEsol on the r²SCAN+rVV10 structure": [6.38, 6.38, 7.19], "PBEsol": [6.35, 6.35, 7.19], "LDA": [6.52, 6.52, 7.39]}, "along b (the most polarisable axis in PBEsol)": {"static_permittivity's_numerical_range": {"r²SCAN+rVV10": [77.5, 86.2], "PBEsol": [103, 124], "LDA": [82.4, 92.5]}, "permittivity_between_fields_of_±1_MV_per_cm": {"r²SCAN+rVV10": 75.5, "PBEsol": 89.8, "LDA": 79.3}, "polarisation_gained_in_each_field_uC_per_cm2": {"r²SCAN+rVV10": [6.52, 6.67], "PBEsol": [7.78, 7.95], "LDA": [6.82, 7.05]}, "energy_stored_in_each_field_J_per_cm3": {"r²SCAN+rVV10": [3.12, 3.22], "PBEsol": [3.47, 3.56], "LDA": [3.22, 3.37]}}, "soft_mode_along_a_b_c_per_cm": {"r²SCAN+rVV10": [80, 80, 131], "PBEsol": [66, 66, 124], "LDA": [76, 76, 131]}, "its_share_of_the_ions'_permittivity": {"r²SCAN+rVV10": [0.43, 0.43, 0.36], "PBEsol": [0.57, 0.57, 0.42], "LDA": [0.45, 0.45, 0.39]}, "the_cell's_lowest_and_highest_optical_vibration_per_cm": {"PBEsol": [44, 847]}, "gap_eV": {"r²SCAN+rVV10": 2.01, "PBEsol": 1.72, "LDA": 1.59, "HSE06": 3.06, "dielectric-dependent hybrid": 2.97}, "dielectric-dependent_hybrid's_share_of_exact_exchange": 0.15, "space_group": {"r²SCAN+rVV10": "Imm2, with a polar distortion", "PBEsol": "Imm2, with a polar distortion", "LDA": "Imm2, with a polar distortion"}, "a_b_c_A": {"r²SCAN+rVV10": [4.593, 4.593, 2.966], "PBEsol": [4.609, 4.609, 2.957], "LDA": [4.561, 4.561, 2.932]}, "angles_deg": {"r²SCAN+rVV10": [90.0, 90.0, 88.4], "PBEsol": [90.0, 90.0, 88.3], "LDA": [90.0, 90.0, 88.7]}, "volume_per_formula_unit_A3": {"r²SCAN+rVV10": 31.27, "PBEsol": 31.39, "LDA": 30.49}, "mean_polar_shift_of_Ti_along_a_b_c_A": {"r²SCAN+rVV10": [0.033, 0.033, 0.0], "PBEsol": [0.035, 0.035, 0.0], "LDA": [0.028, 0.028, 0.0]}, "polarisation_of_the_ions'_shifts_by_formal_charges_uC_per_cm2": {"r²SCAN+rVV10": 12.8, "PBEsol": 12.7, "LDA": 10.9}, "what_explains_them_in_r²SCAN+rVV10": {"by_element": {"Ti": {"mean_bond_A": 1.937, "shortest_bond_A": 1.828, "coordination": 5.6, "largest_shift_A": 0.19, "mean_PBEsol_born_charge_along_a_b_c_e": [5.56, 5.56, 6.59]}, "Mo": {"mean_bond_A": 1.881, "shortest_bond_A": 1.79, "coordination": 5.3, "largest_shift_A": 0.23, "mean_PBEsol_born_charge_along_a_b_c_e": [6.73, 6.73, 8.11]}, "Ga": {"mean_bond_A": 1.983, "shortest_bond_A": 1.955, "coordination": 6.0, "largest_shift_A": 0.05, "mean_PBEsol_born_charge_along_a_b_c_e": [4.28, 4.28, 4.08]}, "O": {"largest_shift_A": 0.05, "mean_PBEsol_born_charge_along_a_b_c_e": [-2.69, -2.69, -3.08]}}, "framework's_bonds": {"ideal": 48, "lost": 0, "new": 0}, "valence_edge": {"over_the_mean_potential_at_the_oxygen_cores_eV": 122.88, "elements'_shares": {"O": 0.99}}, "conduction_edge": {"over_the_mean_potential_at_the_oxygen_cores_eV": 124.88, "elements'_shares": {"Mo": 0.55, "Ti": 0.23, "O": 0.22}}}, "changes": {"from": "rutile TiO₂, stress-free", "1000 over the mean static permittivity": {"r²SCAN+rVV10": 10.5, "PBEsol": 8.2, "LDA": 8.4, "methods_agree_on_the_sign": "yes"}, "the permittivity between fields of ±1 MV/cm along the most polarisable axis": {"r²SCAN+rVV10": -228.5, "PBEsol": -325.2, "LDA": -192.7, "methods_agree_on_the_sign": "yes"}, "the gap, in eV": {"r²SCAN+rVV10": -0.2, "PBEsol": -0.15, "LDA": -0.25, "HSE06": -0.34, "dielectric-dependent hybrid": -0.03, "methods_agree_on_the_sign": "yes"}}, "r²SCAN+rVV10_structure": {"cell_A": [[4.658, 4.658, 0.0], [4.527, -4.527, 0.0], [-4.593, -0.066, -5.931]], "fractional_positions": {"Ti": "0.3791 0.8750 0.7500; 0.1204 0.6368 0.2735; 0.2749 0.2484 0.4967; 0.5968 0.1132 0.2265; 0.5282 0.5016 0.0033", "Mo": "0.9071 0.3750 0.7500", "Ga": "0.9914 0.0013 0.0027; 0.7387 0.7487 0.4973", "O": "0.3753 0.1816 0.7500; 0.3753 0.5684 0.7500; 0.0521 0.7522 0.5045; 0.4384 0.7504 0.5008; 0.1246 0.3246 0.2536; 0.1246 0.9290 0.2536; 0.1904 0.4961 0.9921; 0.8705 0.0782 0.7500; 0.8705 0.6718 0.7500; 0.5603 0.2521 0.5042; 0.9483 0.2539 0.5079; 0.6210 0.4254 0.2464; 0.2976 0.9978 0.9955; 0.6876 0.9996 0.9992; 0.6210 0.8210 0.2464; 0.8061 0.4979 0.9958"}}, "notes_on_the_results": {"doubts": ["In r²SCAN+rVV10, PBEsol and the LDA the cell is polar, so its permittivity may be a frozen ferroelectric's, and far from that at room temperature."]}, "run_times": ["a search with the learned potential PET-MAD, 3 runs (24 atoms): 67 to 86 s each on 16 vCPUs (Intel Xeon).", "a search with the learned potential PET-MAD, 3 runs (24 atoms): 121 to 128 s each on 32 vCPUs (Intel Xeon).", "PBEsol relaxation in VASP, 17 runs (24 atoms): 53 to 540 s each on 16 vCPUs (AMD EPYC, Intel Xeon).", "PBEsol forces on displaced atoms in VASP, 8 runs (24 atoms): 618 to 1,255 s each on 16 vCPUs (AMD EPYC, Intel Xeon).", "r²SCAN+rVV10 relaxation in VASP, 3 runs (24 atoms): 472 to 2,018 s each on 16 vCPUs (AMD EPYC).", "PBEsol permittivity and Born charges by perturbation theory in VASP, 3 runs (24 atoms): 698 to 959 s each on 16 vCPUs (AMD EPYC).", "r²SCAN+rVV10 forces on displaced atoms in VASP, 7 runs (24 atoms): 530 to 1,721 s each on 16 vCPUs (AMD EPYC, Intel Xeon).", "r²SCAN+rVV10 forces on a crystal that slides across the grid in VASP, 3 runs (24 atoms): 326 to 1,509 s each on 16 vCPUs (AMD EPYC).", "r²SCAN+rVV10 relaxation under constant forces in VASP, 2 runs (24 atoms): 1,504 to 1,612 s each on 16 vCPUs (AMD EPYC).", "r²SCAN+rVV10 levels on a fine mesh in VASP (24 atoms): 698 s on 16 vCPUs (AMD EPYC).", "PBEsol relaxation under constant forces in VASP, 2 runs (24 atoms): 408 to 481 s each on 16 vCPUs (AMD EPYC).", "PBEsol levels on a fine mesh in VASP, 4 runs (24 atoms): 220 to 278 s each on 16 vCPUs (AMD EPYC).", "LDA relaxation in VASP, 3 runs (24 atoms): 65 to 372 s each on 16 vCPUs (AMD EPYC).", "LDA forces on displaced atoms in VASP, 7 runs (24 atoms): 85 to 1,038 s each on 16 vCPUs (AMD EPYC, Intel Xeon).", "LDA permittivity and Born charges by perturbation theory in VASP (24 atoms): 759 s on 16 vCPUs (Intel Xeon).", "LDA relaxation under constant forces in VASP, 2 runs (24 atoms): 389 to 422 s each on 16 vCPUs (AMD EPYC).", "LDA levels on a fine mesh in VASP (24 atoms): 257 s on 16 vCPUs (AMD EPYC).", "HSE06 single point in VASP, 3 runs (24 atoms): 586 to 729 s each on 32 vCPUs (AMD EPYC, Intel Xeon).", "dielectric-dependent hybrid single point in VASP (24 atoms): 576 s on 32 vCPUs (AMD EPYC)."]}